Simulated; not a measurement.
{"formula": "Mg3Bi2", "space_group": "P-3m1", "property": "a first look at the mean thermal expansion and, from orthorhombic up, each axis's", "method": {"name": "quasi-harmonic phonons in a learned potential, starting from the crystal as relaxed in r²SCAN+rVV10", "program": "the learned potential PET-MAD", "settings": {"potential": "PET-MAD"}, "run_in": "PET-MAD", "by_quantity": ["bulk modulus: PET-MAD, Reuss's bound at 300 K, on a structure that the potential relaxed and DFT didn't", "Grüneisen parameter: PET-MAD, quasi-harmonic to first order, on a structure that the potential relaxed and DFT didn't, at 300 K", "heat capacity: PET-MAD, quasi-harmonic to first order, at constant pressure, on a structure that the potential relaxed and DFT didn't, at 300 K", "linear thermal expansion: PET-MAD, quasi-harmonic to first order, on a structure that the potential relaxed and DFT didn't, at 300 K; a mean over directions"], "in_general": "The potential, not DFT, relaxes the crystal, whose phonons are calculated with it pulled and pushed. Grüneisen's relation gives the expansion, at the volume of 0 K. A potential's phonons can change erratically with strain. Which axis expands most is often wrong. The potential gives the forces and stresses. Our own scripts relax the crystal and take its compliance and force constants by finite differences, phonopy interpolates those, and the scripts sum over the modes.", "caveats": ["This first-order formula was chosen here over the full quasi-harmonic one because it matched measured expansions better, and this crystal may have been among those compared."]}, "caution": "Some of these results are doubtful; see the notes after them.", "structure": {"cell": {"a": 4.647, "c": 7.373}, "sites": [["Mg", "1a", 0, 0, 0], ["Mg", "2d", "1/3", "2/3", 0.3711], ["Bi", "2d", "1/3", "2/3", 0.7773]], "relaxed_in": "r²SCAN+rVV10", "starting_structure": "a calculated one from the Materials Project"}, "values": {"mean_linear_thermal_expansion_at_300_K_by_a_learned_potential_in_10⁻⁶/K": 21.9, "mean_linear_thermal_expansion_from_300_to_1000_K_by_a_learned_potential_in_10⁻⁶/K": null, "mean_Grüneisen_parameter_at_300_K_by_a_learned_potential": 1.87, "thermal_pressure_coefficient_at_300_K_by_a_learned_potential_in_MPa/K": 2.64, "Reuss_bulk_modulus_at_300_K_by_a_learned_potential_in_GPa": "38.1 (and 41.1 at 0 K without vibrations)", "heat_capacity_at_constant_pressure_at_300_K_by_a_learned_potential_in_J/(K·mol_of_atoms)": 24.8, "thermal_expansion_along_a_at_300_K_by_a_learned_potential_in_10⁻⁶/K": 16.4, "thermal_expansion_along_b_at_300_K_by_a_learned_potential_in_10⁻⁶/K": 16.4, "thermal_expansion_along_c_at_300_K_by_a_learned_potential_in_10⁻⁶/K": 32.8}, "notes_on_the_results": {"notes": ["Thermal expansion, quasi-harmonic to first order, in the learned potential PET-MAD, which learned r²SCAN. The potential itself relaxed the crystal, to 27.96 Å³ per atom, and every value here is for that structure, which DFT didn't relax. The phonons are on a dense mesh, with the crystal pulled and pushed a little. The axes are those of its cell in P-3m1, with a = 4.67 and c = 7.42 Å. The values along them are very unsure: the length of our pulls alone can part two equivalent directions by 10 × 10⁻⁶/K, as it did when hcp Zr was treated as orthorhombic. It leaves out electrons, spins, defects, melting and other changes of phase, and any anharmonicity beyond the modes' shift with strain.", "At 300 K the mean linear coefficient is 21.9 × 10⁻⁶/K: 16.4 across c and 32.8 along c. The mean coefficient is 16.5 at 100 K, 20.8 at 200 K, 22.3 at 400 K and 22.5 at 500 K. By 700 K its length along an axis has changed by over 1.7%, beyond which this first-order theory isn't trusted. At face value, and if the crystal stays solid, it gives an average of 22.5 from 300 to 1000 K, which isn't counted as a result. The modes and the stiffness are kept as at 0 K, so a real crystal's coefficient usually rises further when hot.", "At 300 K the coefficient is the mean Grüneisen parameter, 1.87, times the heat capacity, 1.41 J/(K cm³), over three times the bulk modulus, 40.2 GPa by Reuss's bound, all at the volume that zero-point motion gives at 0 K. The first two multiply to the thermal pressure coefficient, by which the pressure rises at fixed volume: 2.64 MPa/K.", "The lowest third of the modes, at 53 cm⁻¹ on average and with 89% of their kinetic energy on Bi, have a Grüneisen parameter of 1.10, and add 4.4 × 10⁻⁶/K to the mean coefficient. For the middle third (126 cm⁻¹, 74% on Mg) those are 3.01 and 11.9, and for the highest (223 cm⁻¹, 94% on Mg) 1.50 and 5.6.", "If the cell were held, the thermal pressure would grow by 2.40 across c and 3.03 along c, in MPa/K. The compliances that turn that into strain, at the volume of 0 K, are S₁₁ + S₁₂ = 11.3, S₁₃ = −3.56 and S₃₃ = 16.5 per TPa.", "Zero-point motion changes the static crystal's volume by +0.67%, and warming to 300 K by a further +1.48%. That takes the bulk modulus from the static crystal's 41.1 GPa to 38.1. The heat capacity at 300 K is 23.9 J/(K·mol of atoms) at constant volume, and 24.8 at constant pressure."], "on_the_method": {"caveats": ["The phonons are on a dense mesh, with the crystal pulled and pushed a little. The axes are those of its cell in P-3m1, with a = 4.67 and c = 7.42 Å. The values along them are very unsure: the length of our pulls alone can part two equivalent directions by 10 × 10⁻⁶/K, as it did when hcp Zr was treated as orthorhombic. It leaves out electrons, spins, defects, melting and other changes of phase, and any anharmonicity beyond the modes' shift with strain."]}}, "run_times": {"this_calculation": ["The learned potential PET-MAD, relaxation (5 atoms): 15 s on 4 vCPUs (AMD EPYC).", "The learned potential PET-MAD, relaxation, and quasi-harmonic phonons in supercells (5-atom unit cell): 54 s on 4 vCPUs (AMD EPYC).", "Together these used 4.6 vCPU-minutes."]}}